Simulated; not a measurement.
{"formula": "CsAgScCl5", "space_group": "C2/c", "property": "refractive index and optical absorption", "method": {"name": "r²SCAN+rVV10 by independent particles, moved to HSE06's gap, without excitons, local fields, phonons or spin–orbit coupling", "program": "dft", "known_error": "In our tests on 54 crystals with direct gaps over 1.2 eV, it missed the refractive index measured below the gap by 3% on average, while Abbe numbers were about a quarter too high, and absorption near the edge was often only half the measured."}, "notes": ["The onsets rest on HSE06's gap, which is too narrow in such halides, and leave out excitons, which lower a real edge and so take back part of that error. In our tests on five, that gap lay from 1.5 eV under the measured edge of absorption to 0.3 above it.", "The remaining notes are on the crystal's structure and ground state.", "r²SCAN+rVV10 puts Cu's and Ag's filled d levels too high, so such a compound's gap is typically 1 to 2 eV too narrow, and can close."], "values": {"refractive_index_at_long_wavelengths": 1.79, "electronic_permittivity": 3.19, "refractive_index_at_589_nm": 1.82, "refractive_index_at_589_nm_by_polarisation": {"at 33° from a": 1.79, "at 48° from c": 1.84, "along b": 1.85}, "birefringence_at_long_wavelengths": 0.054, "birefringence_at_589_nm": 0.062, "abbe_number": 28, "onset_of_direct_absorption_at_1_per_μm_eV": 4.39, "onset_above_band_gap_eV": 0.24, "onset_of_direct_absorption_at_10_per_μm_eV": 4.73, "direct_absorption_at_589_nm_per_μm": 0, "efficiency_of_an_ideal_solar_cell_0.5_μm_thick_by_direct_absorption_percent": 0.0}, "structure": {"cell": {"a": 8.25, "b": 12.062, "c": 9.549, "beta": 105.05}, "sites": [["Cs", "4e", 0, 0.3453, 0.25], ["Ag", "4e", 0, 0.6707, 0.25], ["Sc", "4a", 0, 0, 0], ["Cl", "4e", 0, 0.0612, 0.25], ["Cl", "8f", 0.0921, 0.1892, 0.5801], ["Cl", "8f", 0.2019, 0.4372, 0.9584]], "relaxed_in": "r²SCAN+rVV10", "starting_structure": "a calculated one from the Alexandria database"}, "ground_state": {"method": "r²SCAN+rVV10", "program": "dft", "energy_above_hull_meV_per_atom": 58, "magnetic_order": "none"}, "notes_on_the_results": {"notes": ["Every transition is moved up by 1.19 eV, which makes the least direct gap 4.15 eV, as in HSE06. That is also its band gap.", "The transition across r²SCAN+rVV10's least direct gap, at Γ, is weak: its Kane energy 2|p|²/m is 0.13 eV, as a mean over polarisations. The first transition at that point whose mean Kane energy is 1 eV or more lies 2.26 eV higher.", "Some polarisation reaches 1 per μm at 4.22 eV, and at 4.50 eV all of them do, a spread of 0.29 eV. The first polarisation lies at 5° from a and the last along c, 81° apart.", "Up to 11 eV, the mean ε₂, smoothed by 0.1 eV, has peaks of 2.0 at 5.1 eV, 2.7 at 6.3 eV and 2.8 at 9.2 eV."]}, "run_times": {"this_property": ["HSE06 single point with band energies (16 atoms, 24 k-points, bands at 2 k-points): 44 s on 16 vCPUs (Intel Xeon).", "r²SCAN+rVV10 single point with independent-particle optics (16 atoms, 45 k-points, 166 bands, k·p interpolation between the k-points): 64 s on 4 vCPUs (Intel Xeon).", "r²SCAN+rVV10 single point with independent-particle optics (16 atoms, 45 k-points, 1 k-point for the optics, 45 empty bands): 23 s on 16 vCPUs (Intel Xeon).", "Together these used 22 vCPU-minutes."]}}